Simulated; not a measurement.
{"formula": "GaAs", "space_group": "F-43m", "property": "lattice thermal conductivity", "of": {"temperature_K": 600}, "method": {"name": "the phonons' Boltzmann equation with three-phonon, four-phonon and isotope scattering, and wave-like tunnelling between branches, on forces from r²SCAN", "program": "The DFT code, phono3py 4.13 and FourPhonon 1.3, with our own scripts for the force constants", "known_error": "In our test of r²SCAN near 300 K on 44 crystals that are bonded in three dimensions, it lay typically 13% above single crystals' measured values and 50% above polycrystals', and one in ten was off by a factor of 2."}, "notes": ["The conductivity is a mean over directions, for the perfect lattice as it is at 0 K, whether or not that survives to this temperature.", "The force constants were fitted to the forces in 76 randomly displaced supercells, with Born charges found by perturbation theory with r²SCAN.", "The strongest bonds set the cubic forces' share, which says little of a loosely held atom.", "The carriers' medians are weighted by the heat that each mode carries, and that of the free path needn't be the product of the other two. These medians follow whichever modes still carry the heat, so more scattering can raise them.", "Branches are counted from the lowest at each wavevector.", "The phonons' mesh has 9,261 wavevectors, and a listed mode's share of the heat is that of all its equivalent wavevectors together. The modes nearest Γ also stand for the longer waves that the mesh misses, so their shares, and those of the lowest frequencies, depend on the mesh. The four-phonon rates are sampled at random, so the lifetime and share of a mode that is scattered mostly that way can be far off.", "Tunnelling between branches is in the conductivity, and is left out of the shares of the heat and of the medians. Tunnelling isn't calculated again for any figure in grains, with one isotope or without four-phonon scattering.", "The grains' walls are taken to scatter every phonon.", "Wavevectors q are in the reciprocal axes of the conventional cell."], "values": {"conductivity_W_per_m_K": 19, "isotopically_pure_conductivity_W_per_m_K": 20, "conductivity_in_100_nm_grains_W_per_m_K": 10, "lattice_thermal_diffusivity_mm2_per_s": 11, "isochoric_heat_capacity_MJ_per_m3_K": 1.79, "heat_carriers": {"median_free_path_nm": 78, "median_speed_km_per_s": 2.7, "median_lifetime_ps": 28, "percent_of_heat_capacity_that_carries_half_the_heat": 2.3}, "frequency_below_which_heat_is_carried_cm-1": {"50%": 62, "90%": 136}, "percent_of_heat_by_frequency_cm-1": {"0 to 20": 7, "20 to 40": 19, "40 to 60": 21, "60 to 80": 16, "80 to 100": 15, "100 to 120": 9, "120 to 140": 4, "140 to 160": 2, "160 to 180": 1, "180 to 200": 2, "over 200": 5}, "percent_of_heat_by_branch": {"1": 29, "2": 31, "3": 36, "4": 3, "5": 0, "6": 0}, "modes_that_carry_the_most_heat": [{"branch": 3, "at": "q = (2/21, 0, 0)", "equivalent_wavevectors": 6, "frequency_cm-1": 26, "speed_km_per_s": 4.7, "lifetime_ps": 340, "percent_of_heat": 4.0}, {"branch": 3, "at": "q = (1/21, 1/21, 1/21)", "equivalent_wavevectors": 8, "frequency_cm-1": 26, "speed_km_per_s": 5.4, "lifetime_ps": 150, "percent_of_heat": 3.1}, {"branch": 3, "at": "q = (1/7, 1/21, 1/21)", "equivalent_wavevectors": 24, "frequency_cm-1": 47, "speed_km_per_s": 5.0, "lifetime_ps": 70, "percent_of_heat": 2.7}, {"branch": 3, "at": "q = (2/21, 2/21, 0)", "equivalent_wavevectors": 12, "frequency_cm-1": 40, "speed_km_per_s": 4.9, "lifetime_ps": 100, "percent_of_heat": 2.1}, {"branch": 1, "at": "q = (2/21, 2/21, 0)", "equivalent_wavevectors": 12, "frequency_cm-1": 19, "speed_km_per_s": 2.4, "lifetime_ps": 390, "percent_of_heat": 1.9}, {"branch": 1, "at": "q = (1/7, 1/21, 1/21)", "equivalent_wavevectors": 24, "frequency_cm-1": 27, "speed_km_per_s": 3.0, "lifetime_ps": 120, "percent_of_heat": 1.7}, {"branch": 1, "at": "q = (5/21, 1/7, 1/21)", "equivalent_wavevectors": 48, "frequency_cm-1": 42, "speed_km_per_s": 2.5, "lifetime_ps": 94, "percent_of_heat": 1.6}, {"branch": 2, "at": "q = (1/21, 1/21, 1/21)", "equivalent_wavevectors": 8, "frequency_cm-1": 13, "speed_km_per_s": 2.7, "lifetime_ps": 280, "percent_of_heat": 1.5}], "heat_capacity_weighted_anharmonic_linewidth_percent_of_frequency": 1.1, "cubic_forces_at_classical_thermal_displacements_percent_of_harmonic": 23, "four_phonon_percent_of_heat_carrying_phonons_scattering": 18, "tunnelling_percent_of_conductivity": 1}, "structure": {"cell": {"a": 5.666}, "sites": [["Ga", "4a", 0, 0, 0], ["As", "4c", 0.25, 0.25, 0.25]], "relaxed_in": "r²SCAN", "starting_structure": "a measured one from the Crystallography Open Database"}, "measured": ["The measured thermal conductivity of the lattice is 45 W/(m K), at 300 K (quoted by Toher et al., arXiv:1407.7789, 2014).", "Defects scatter too, so a real sample's value tends to lie below a perfect crystal's."], "ground_state": {"method": "r²SCAN", "program": "dft", "energy_above_hull_meV_per_atom": 0, "magnetic_order": "none"}, "notes_on_the_results": {"notes": ["The conductivity would be 27% higher without four-phonon scattering, and 4% lower in the relaxation-time approximation.", "Our own correction for the longest sound waves, which phono3py's mesh samples poorly, gives 7% of the conductivity.", "A separate calculation of its harmonic spectrum, by frozen waves, found no imaginary mode at its own wavevectors.", "The remaining notes are on the crystal's structure and ground state.", "At its size, the gap in r²SCAN is typically 20 to 40% too narrow, by our tests, and can be under half the real one."]}, "run_times": {"this_property": ["Drawing of randomly displaced supercells: 1 s on 4 vCPUs (AMD EPYC).", "r²SCAN single point, 74 runs: from 9 s (16 atoms, 12 k-points) to 99 s (32 atoms, 12 k-points) on 4 vCPUs (AMD EPYC), summing to 45 min.", "r²SCAN single point, 6 runs: from 13 s (28 atoms, 18 k-points) to 22 s (30 atoms, 32 k-points) on 16 vCPUs, summing to 1.8 min.", "r²SCAN DFPT permittivity and Born charges with their ground state (2 atoms, 8×8×8 k-mesh, 10×10×10 k-mesh for the field's response in a reduced basis): 1.9 min on 4 vCPUs (Intel Xeon).", "phono3py and FourPhonon, phonon Boltzmann transport with three-phonon scattering and randomly sampled four-phonon processes, after a fit of force constants to given forces (2 atoms, 9,261 three-phonon q-points): 2.0 min on 16 vCPUs (Intel Xeon).", "Together these used 4.1 vCPU-hours."]}}